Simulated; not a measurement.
{"what": "The passage of one Ni atom through monolayer 1H-MoTe₂ with one Mo vacancy.", "series": ["Metals through monolayer 1H-MoTe₂ with one Mo vacancy (the metal changes)", "Ni through openings in monolayer 1H-MoTe₂ (the opening changes)", "Ni through sheets with one metal vacancy (the sheet changes)"], "method": "Plane-wave PAW DFT in our DFT code, with a smooth cutoff about 480 eV, Gaussian smearing of 0.01 eV, a dipole correction and a search for lower electronic states at each minimum and top. Structures, and every value that names no other method, are from r²SCAN+rVV10 on Γ alone, at its own lattice constant. The values of HSE06+rVV10, rev-vdW-DF2, RPBE are single points at those structures, and not their own minima or saddles. HSE06's rVV10 has our DFT code's own fitted damping. RPBE has no dispersion. Each value under energies includes the change that r²SCAN+rVV10 gave on a Γ-centred 3×3 k-mesh. The periodic cell is neutral, with one guest, and the sheet free-standing, with no substrate, metal film or field. Energies are static, with no zero-point or thermal terms, and with collinear spin and no spin–orbit coupling.", "search": "The learned potential PET-MAD-S 1.6 proposed the structures: it dropped the atom on up to ten spots of each face (or of one, where they're alike) and put it at 16 random places in the sheet, all within 2.6 Å of the defect's middle, and relaxed 1 way through, of which 1 had its minima relaxed in DFT. The minima and tops given here were then relaxed in r²SCAN+rVV10, with every atom free and the cell fixed, the tops by a climbing elastic band. The atom was also dropped into the widest channel, and straight over the potential's best landing, in r²SCAN+rVV10 itself. The path is the lowest over all those hops, which may be joined through copies by symmetry. Hops that looked far lower than the highest weren't climbed. No path was tried on which the atom stays behind in place of one of the sheet's, so a lower route may exist. The landings and the path were chosen on the coarser k-mesh. In choosing the deepest minimum, one more within 0.15 eV of the lowest was also compared on the finer one.", "lab_check": "The barriers are unchecked, as we found no measured one for a metal's passage through a known opening. Against related measurements, mostly on supported sheets or bulk crystals, r²SCAN+rVV10 missed two of our marks. Taking a top under the free atom's energy plus 0.3 eV as passable, it gave 4 of 5 reported outcomes (3 of them inferred with DFT's help), but not the only one that was blocked, Au at bilayer silica. For K on graphene it gave a binding 46% (0.46 eV) stronger, and a height just over 7% lower, than those on graphite, against marks of 25% and 7%. It met our marks on 6 bond lengths in graphene's holes (1.2% off on average; 4 are EXAFS fits of N-doped carbon powders) and on adatoms' sites and magnetism (5 of 6 right, but not Co's site).", "known_errors": "The search can miss a lower path or minimum. A second one, with other random starts and twice the effort, moved 5 of 58 random cases' barriers by over 0.1 eV: one down by 0.4 eV (53%), and four up by 8 to 14%. Another learned potential led DFT to a barrier over 0.1 eV lower in 2 of 27 (by 4 to 5%), and to such a deeper minimum in 1 of 28 (by 7% of its binding). Cells about twice as large moved 10 barriers by 0.05 eV on average (1.5% of their mean, but 45% of the smallest), and their binding energies by up to 7%, though the cases that depend most on the k-mesh weren't among them. In 4 cases VASP, on the same structures, differed by up to 0.02 eV in the barrier (at most 8%) and up to 0.13 eV in the binding energy (29% of that one).", "definitions": "A minimum counts if the guest has pulled none of the sheet's atoms from its place and lies within 3.4 Å of the defect's axis, or else only where no other was found. A landing is the lowest such one that an atom dropped from that side relaxed into, which can lie within the sheet, or at which the proposed paths stopped at over 2.3 Å from the middle on that side, if the way from there has the same top. A barrier is the path's top over that landing, so it leaves out the energy to get away again afterwards. The binding energy is the free atom's and the empty sheet's, less that of the deepest minimum that counts, which needn't lie on the path. A height is over the sheet's middle plane, as that lies about the atom. The solid metal is fcc Ni.", "empty_sheet": {"cell": "Te42Mo20", "unstrained_lattice_constant_A": 3.54, "faces_are_alike": true, "widest_straight_channel_radius_to_the_nuclei_A": 2.06, "cell_moment_muB": {"r²SCAN+rVV10": 4.0, "HSE06+rVV10": 4.0, "rev-vdW-DF2": 4.0, "RPBE": 4.0}, "highest_filled_and_lowest_empty_level_from_the_upper_vacuum_eV": {"r²SCAN+rVV10": [-4.87, -4.43], "HSE06+rVV10": [-5.09, -4.28]}, "about": "This is the lowest form that was found from starts near the plain cut. One whose atoms have hopped to other sites could be lower.", "largest_move_as_the_opening_relaxed_A": 0.32}, "free_atom_moment_muB": {"r²SCAN+rVV10": 2.0, "HSE06+rVV10": 2.0, "rev-vdW-DF2": 2.0, "RPBE": 2.0}, "outcome": "A trap lies on the path, out of which the atom has to climb about 0.3 eV in r²SCAN+rVV10, more than the barrier from above. A negative barrier means that those single points put the top's structure under the landing's, so that they show no barrier at that structure. In r²SCAN+rVV10 the cell's moment is 0 μB at the upper landing and 2 at the top, so the barrier assumes that the spin changes freely on the way.", "energies": {"barrier_from_above_eV": {"r²SCAN+rVV10": 0.05, "HSE06+rVV10": 0.05, "rev-vdW-DF2": -0.03, "RPBE": -0.01}, "binding_energy_eV": {"r²SCAN+rVV10": 6.47, "HSE06+rVV10": 5.8, "rev-vdW-DF2": 6.48, "RPBE": 5.63}, "top_over_the_free_atom_eV": {"r²SCAN+rVV10": -6.25, "HSE06+rVV10": -5.56, "rev-vdW-DF2": -6.32, "RPBE": -5.49}, "top_over_the_deepest_minimum_eV": {"r²SCAN+rVV10": 0.21, "HSE06+rVV10": 0.24, "rev-vdW-DF2": 0.16, "RPBE": 0.14}, "deepest_minimum_over_the_solid_metal_eV": {"r²SCAN+rVV10": -1.62}, "top_over_the_solid_metal_eV": {"r²SCAN+rVV10": -1.41}}, "agreement": {"barrier_from_above": "The 4 functionals span 0.08 eV, and differ in sign.", "binding_energy": "The 4 functionals span 0.85 eV (13% of r²SCAN+rVV10's value), and agree on the sign.", "top_over_the_free_atom": "The 4 functionals span 0.83 eV (13% of r²SCAN+rVV10's value), and agree on the sign."}, "landing_from_above": {"height_A": 0.2, "nearest_neighbours_A": {"Te": [2.49, 2.5, 2.52, 2.53, 2.68]}, "guest_hirshfeld_moment_muB": 0.02, "guest_bader_charge_e": 0.06, "largest_move_of_a_sheet_atom_A": 0.41, "cell_moment_muB": {"r²SCAN+rVV10": 0.0, "HSE06+rVV10": 2.0, "rev-vdW-DF2": 0.0, "RPBE": 0.0}, "about_the_moments": "On the finer k-mesh r²SCAN+rVV10 gives the cell 2.0 μB, so these moments, and the splitting of any levels, come partly from the coarser one.", "highest_filled_and_lowest_empty_level_from_the_upper_vacuum_eV": {"r²SCAN+rVV10": [-4.81, -4.45], "HSE06+rVV10": [-5.1, -4.33]}}, "deepest_minimum": {"height_A": 0.0, "nearest_neighbours_A": {"Te": [2.56, 2.56, 2.59, 2.59, 2.59, 2.59]}, "guest_hirshfeld_moment_muB": 0.0, "guest_bader_charge_e": 0.06, "largest_move_of_a_sheet_atom_A": 0.18, "cell_moment_muB": {"r²SCAN+rVV10": 0.0, "HSE06+rVV10": 0.0, "rev-vdW-DF2": 2.0, "RPBE": 2.0}, "highest_filled_and_lowest_empty_level_from_the_upper_vacuum_eV": {"r²SCAN+rVV10": [-4.76, -4.35], "HSE06+rVV10": [-5.09, -4.24]}}, "top_of_the_path": {"height_A": -0.12, "nearest_neighbours_A": {"Te": [2.5, 2.51, 2.54, 2.55, 2.64]}, "guest_hirshfeld_moment_muB": 0.15, "guest_bader_charge_e": 0.08, "largest_move_of_a_sheet_atom_A": 0.3, "cell_moment_muB": {"r²SCAN+rVV10": 2.0, "HSE06+rVV10": 2.0, "rev-vdW-DF2": 2.0, "RPBE": 2.0}, "highest_filled_and_lowest_empty_level_from_the_upper_vacuum_eV": {"r²SCAN+rVV10": [-4.72, -4.41], "HSE06+rVV10": [-5.02, -4.26]}, "energy_of_bending_the_sheet_alone_eV": 0.15}, "path": {"about": "From above to below, in r²SCAN+rVV10, without the finer mesh. Energies count from the landing from above, and the images' include the smearing's entropy.", "steps": [{"minimum_eV": 0.0, "height_A": 0.2, "nearest_neighbours_A": {"Te": [2.49, 2.5, 2.52, 2.53, 2.68]}}, {"hop": "climbed", "top_eV": 0.04, "images_height_A": [0.2, 0.02, -0.12, -0.2, -0.27], "images_eV": [0.0, -0.12, 0.05, 0.0, -0.02], "images_cell_moment_muB": [0.0, 0.0, 0.0, 0.0, 2.0], "its_dips_relaxed": [{"minimum_eV": -0.22, "height_A": 0.0, "nearest_neighbours_A": {"Te": [2.56, 2.56, 2.59, 2.59, 2.59, 2.59]}}]}, {"minimum_eV": 0.0, "height_A": -0.2, "nearest_neighbours_A": {"Te": [2.49, 2.5, 2.52, 2.53, 2.68]}}], "crosses_this_far_from_the_axis_A": 0.3}, "structures": {"about": "Cartesian positions in Å, from r²SCAN+rVV10, of the guest and of 24 of the sheet's atoms about its way.", "cell": [[15.928, 3.065, 0.0], [-10.619, 12.261, 0.0], [0.0, 0.0, 18.0]], "empty": ["Te 1.80 -1.00 1.67", "Te 1.80 -1.00 -1.67", "Mo -1.86 3.22 0.00", "Te 0.00 1.91 1.51", "Te 0.00 1.90 -1.51", "Te -1.76 5.14 1.86", "Te -1.76 5.14 -1.86", "Mo 3.71 -0.03 0.00", "Te 5.37 -1.05 1.85", "Te 5.37 -1.05 -1.85", "Mo 1.85 3.23 0.00", "Te 3.54 2.03 1.79", "Te 3.54 2.03 -1.79", "Te 1.76 5.15 1.86", "Te 1.76 5.15 -1.86", "Mo -1.83 -3.14 0.00", "Te 0.00 -4.06 1.80", "Te 0.00 -4.06 -1.80", "Mo -3.72 -0.03 0.00", "Te -1.80 -1.00 1.67", "Te -1.80 -1.00 -1.67", "Te -3.55 2.03 1.79", "Te -3.55 2.03 -1.79", "Mo 1.83 -3.14 0.00"], "landing_from_above": ["Ni 0.52 0.34 0.22", "Te 1.83 -1.08 1.79", "Te 1.68 -1.00 -1.58", "Mo -1.86 3.17 0.04", "Te -0.01 2.16 1.83", "Te -0.02 1.99 -1.60", "Te -1.78 5.16 1.86", "Te -1.76 5.14 -1.81", "Mo 3.63 -0.01 0.07", "Te 5.36 -1.04 1.86", "Te 5.30 -1.02 -1.80", "Mo 1.80 3.15 0.08", "Te 3.57 2.06 1.85", "Te 3.52 2.04 -1.73", "Te 1.79 5.18 1.86", "Te 1.77 5.11 -1.78", "Mo -1.87 -3.19 -0.11", "Te -0.04 -4.07 1.75", "Te 0.04 -4.10 -1.82", "Mo -3.66 0.02 -0.09", "Te -1.55 -0.90 1.38", "Te -1.90 -1.13 -1.88", "Te -3.55 2.01 1.79", "Te -3.53 2.08 -1.83", "Mo 1.87 -3.21 0.02"], "deepest_minimum": ["Ni 0.00 0.06 0.00", "Te 1.73 -1.01 1.60", "Te 1.73 -1.01 -1.60", "Mo -1.87 3.19 0.00", "Te 0.00 2.04 1.63", "Te 0.00 2.04 -1.63", "Te -1.77 5.14 1.85", "Te -1.77 5.14 -1.85", "Mo 3.70 0.02 0.00", "Te 5.33 -1.04 1.85", "Te 5.33 -1.04 -1.85", "Mo 1.87 3.19 0.00", "Te 3.55 2.05 1.81", "Te 3.55 2.05 -1.81", "Te 1.76 5.15 1.85", "Te 1.76 5.15 -1.84", "Mo -1.89 -3.23 0.00", "Te 0.00 -4.09 1.78", "Te 0.00 -4.09 -1.78", "Mo -3.69 0.02 0.00", "Te -1.73 -1.01 1.60", "Te -1.73 -1.01 -1.60", "Te -3.55 2.04 1.81", "Te -3.55 2.04 -1.81", "Mo 1.89 -3.22 0.00"], "top_of_the_path": ["Ni 0.34 0.23 -0.12", "Te 1.72 -1.02 1.62", "Te 1.79 -1.06 -1.72", "Mo -1.86 3.18 -0.01", "Te -0.01 2.02 1.64", "Te -0.01 2.10 -1.74", "Te -1.77 5.15 1.83", "Te -1.78 5.15 -1.85", "Mo 3.64 0.01 -0.04", "Te 5.30 -1.03 1.81", "Te 5.35 -1.04 -1.85", "Mo 1.83 3.15 -0.05", "Te 3.54 2.04 1.76", "Te 3.56 2.05 -1.84", "Te 1.76 5.12 1.80", "Te 1.78 5.16 -1.84", "Mo -1.87 -3.21 0.06", "Te 0.02 -4.10 1.81", "Te -0.02 -4.09 -1.77", "Mo -3.68 0.02 0.05", "Te -1.81 -1.07 1.74", "Te -1.60 -0.94 -1.47", "Te -3.54 2.07 1.83", "Te -3.55 2.03 -1.79", "Mo 1.87 -3.22 -0.01"]}, "run_times": ["relaxation with r²SCAN+rVV10 in our DFT code (3 atoms): 9 s on 8 vCPUs (AMD EPYC).", "starting structures, relaxed by the learned potential PET-MAD-S 1.6 (62 atoms): 40 s on 4 vCPUs (AMD EPYC).", "r²SCAN+rVV10 relaxations in our DFT code, with searches for lower electronic states, 30 runs (62 to 63 atoms): 270 to 2,242 s each on 16 vCPUs (AMD EPYC, Intel Xeon).", "a search for resting places and paths, by the learned potential PET-MAD-S 1.6 (63 atoms): 102 s on 8 vCPUs (Intel Xeon).", "r²SCAN+rVV10 climbing elastic band in our DFT code, with a search for lower electronic states at its top, 2 runs (63 atoms): 2,639 to 3,153 s each on 16 vCPUs (AMD EPYC).", "single points in our DFT code, with searches for lower electronic states, by r²SCAN+rVV10, rev-vdW-DF2, RPBE, 6 runs (1 to 63 atoms): 107 to 3,662 s each on 16 vCPUs (AMD EPYC, Intel Xeon 6975P-C).", "HSE06+rVV10 single point in our DFT code, started from r²SCAN+rVV10's, with searches for lower electronic states, 5 runs (1 to 63 atoms): 30 to 109 s each on one H200.", "single points in our DFT code, with searches for lower electronic states, by r²SCAN+rVV10 (62 atoms): 472 s on 16 vCPUs (AMD EPYC).", "r²SCAN+rVV10 relaxation of the solid metal in our DFT code (1 atoms): 8 s on 8 vCPUs (AMD EPYC)."]}